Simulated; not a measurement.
{"formula": "YAsO3", "space_group": "R-3", "property": "one free layer's structure and bands, and the energy to peel it off the crystal", "method": {"name": "r²SCAN+rVV10, with HSE06 for the gap that is marked so", "program": "dft", "known_error": "In our tests its exfoliation energies lay within the wide scatter of measurements for three crystals and 35% under the one measurement for a fourth, the gaps of 11 monolayers were on average a fifth narrower than tunnelling spectra give on a substrate (which itself narrows them), and the ionisation energies of three dichalcogenides were within 0.15 eV of the usual values on a substrate, so that with the narrow gaps their affinities came out 0.4 to 0.6 eV too large, while wide-gap BN's ionisation energy was 1.5 eV too small. Those tests were all without HSE06."}, "notes": ["The layer's values leave out spin–orbit coupling.", "The layer was relaxed with about 14 Å of vacuum between its images, keeping its symmetry, and wasn't tested for distortions or unstable vibrations. Its cell is converged to about 0.3% by its stress, with any steps made between relaxations in fixed cells.", "The space group and the ground state are the bulk crystal's, as are the sizes of the errors in the later notes, though their warnings about the method hold for the layer too.", "The remaining notes are on the crystal's structure and ground state.", "The gap in r²SCAN+rVV10 is typically 20 to 30% too narrow, by our tests."], "caution": "Some of these results are doubtful; see the notes after them.", "structure": {"free_layer": {"layer_group_in_its_standard_setting": "p-3", "cell": {"a": 5.961, "b": 5.961, "gamma": 120.0}, "columns": ["element", "x", "y", "height_Å"], "atoms": [["Y", 0.6667, 0.3333, -0.56], ["Y", 0.3333, 0.6667, 0.56], ["As", 0.3333, 0.6667, -2.349], ["As", 0.6667, 0.3333, 2.349], ["O", 0.0509, 0.483, -1.361], ["O", 0.4321, 0.9491, -1.361], ["O", 0.517, 0.5679, -1.361], ["O", 0.483, 0.432, 1.361], ["O", 0.5679, 0.0509, 1.361], ["O", 0.9491, 0.517, 1.361]], "relaxed_in": "r²SCAN+rVV10"}, "bulk_crystal": {"cell": {"a": 6, "c": 16.098}, "sites": [["Y", "6c", 0, 0, 0.133], ["As", "6c", 0, 0, 0.3139], ["O", "18f", 0.0506, 0.4972, 0.4154]], "relaxed_in": "r²SCAN+rVV10", "starting_structure": "a calculated one from the Alexandria database"}}, "values": {"exfoliation_energy_meV_per_Å2": 18.3, "exfoliation_energy_meV_per_atom": 57, "layer_band_gap_eV": 5.13, "layer_gap_is_direct": false, "layer_least_direct_gap_eV": 5.24, "layer_valence_top_at": "Γ", "layer_conduction_bottom_at": "K", "layer_band_gap_hse06_eV": 5.96, "layer_ionisation_energy_eV": 6.36, "layer_electron_affinity_eV": 1.22, "layer_magnetic_order": "none", "layer_thickness_between_outermost_nuclei_Å": 4.7, "layer_strain_when_freed_percent": -0.7, "layer_spacing_in_the_crystal_Å": 5.37, "shortest_contact_between_layers_Å": 3.28}, "ground_state": {"method": "r²SCAN+rVV10", "program": "dft", "energy_above_hull_meV_per_atom": 156, "magnetic_order": "none"}, "notes_on_the_results": {"notes": ["Where the edges lie is less sure than the gap, since other valleys may come close.", "In HSE06, by the DFT code, at the same positions and without spin–orbit coupling, the layer's gap is 5.96 eV, direct or nearly so. The crystal's gap in HSE06 is 5.63 eV.", "The shortest contact between the crystal's layers is As–O, which may be partly a chemical bond, unlike those in the van der Waals crystals of our tests.", "The remaining notes are on the crystal's structure and ground state.", "Another structure of this formula, one built by analogy with a form of LaAsO₃, in space group P2_1/m, lies 82 meV per atom below the crystal."]}, "run_times": {"this_property": ["r²SCAN+rVV10 single point, 7 runs (10 atoms): from 7 s to 24 s (both of those: 80 k-points) on 4 vCPUs (Intel Xeon), summing to 1.7 min.", "r²SCAN+rVV10 relaxation in a fixed cell, 3 runs (10 atoms, 16 k-points, cell with vacuum): from 16 s to 37 s (both of those: 6 steps) on 4 vCPUs (Intel Xeon), summing to 73 s.", "r²SCAN+rVV10 single point with band energies, 2 runs (10 atoms, 16 k-points, cell with vacuum): 13 s (bands at 18 k-points) and 27 s (bands at 20 k-points) on 4 vCPUs (Intel Xeon).", "r²SCAN+rVV10 single point with band energies (10 atoms, 16 k-points, bands at 30 k-points, cell with vacuum): 5 s on 16 vCPUs (Intel Xeon).", "HSE06 single point with band energies, 2 runs (10 atoms): 26 s (16 k-points, bands at 3 k-points, cell with vacuum) and 32 s (50 k-points, bands at 4 k-points) on 16 vCPUs (Intel Xeon).", "Together these used 31 vCPU-minutes."]}}